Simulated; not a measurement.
{"subject": "Segregation of B in place of Si to the metastable form of the coincidence interface of C54 TiSi2(001) with N-terminated wurtzite AlN(000-1)", "series": ["Guests in place of Si at the metastable form of the coincidence interface of C54 TiSi2(001) with N-terminated wurtzite AlN(000-1), in which the guest changes", "B in place of Si at the interfaces of TiSi2 (C54), in which the other material or the faces that meet changes"], "method": "Plane-wave PAW r²SCAN, at a cutoff of 510 eV, with no spin–orbit coupling, zero-point energy or entropy. The periodic cell has 153 sites and one guest for every 0.79 nm² of the interface, 9.5 Å from its images. Its size is fixed, and its second interface, whose atoms are held, is 14.9 Å away across the TiSi2. The learned potential PET-MAD proposed forms at the interface from 76 starts. r²SCAN relaxed 7 of those forms, mostly the likeliest to be lowest. The perfect crystal, in a cell of 96 sites, was searched likewise. Throughout, the perfect crystal included, the guest replaces one Si atom. It may prefer another sort of site, which isn't compared here. A guest beside a vacancy wasn't tried, and a large one may lie lower there. Nor was it tried on the sites of the AlN or inside that, where it may lie lower. Relaxations ran to 0.015 eV/Å, looser than the program's default, on 6 k-points with a Gaussian smearing of 0.25 eV. Each energy is a single point on 31 k-points, at a smearing of 0.15 eV, with a search for lower electronic states, extrapolated to no smearing. In those the program solves a few k-points and interpolates to the rest, which isn't its default, and the search's trials take a coarser mesh. The other cells' meshes are about as dense. The other methods are such single points on r²SCAN's lowest structures, scaled to their own volume of TiSi2: PBEsol (480 eV, lengths × 0.996) and RPBE (480 eV, lengths × 1.0114). Neighbours are an element's atoms up to 1.25 times as far as its nearest. A segregation energy is a form's energy less that of the guest's lowest form in the perfect crystal, so a negative one means that the interface binds it. Whether the guest would dissolve or precipitate isn't tested.", "known_errors": "In our tests on 6 cases at interfaces, twice the area moved the lowest segregation energy by 0.04 eV on average (8% of the mean size, and at most 0.11 eV), and the change in the work of separation by 0.07 eV on average (8% of the mean size, and at most 0.18 eV). Harder searches on other potentials found a form over 0.05 eV lower, in the bulk or at the interface, in none of 20 random cases, and on the faces in 4 of 20. None of those tests had a compound wire or SiO2. ", "lab_check": "Too few measurements could be compared to pass or fail our segregation energies at interfaces. Against the only one, a loosely measured enthalpy at Al's interface with Al₂O₃, r²SCAN bound the guest too weakly, by 57% of the measured size.", "clean_interface": {"method": "r²SCAN", "surface_cells_of_wire_and_partner": [4, 9], "angle_between_their_shortest_lattice_vectors_deg": 0.1, "wire_strain_percent": 0, "partner_principal_strains_percent": [2.5, 1.9], "wire_thickness_A": 14.9, "partner_thickness_A": 10.2, "wire_atoms_in_a_full_layer": 12, "wire_atoms_added_at_the_interface": -3, "wires_outer_layers": [{"atoms": 9, "spacing_from_the_partners_first_layer_A": 1.87}], "pairs_across_the_interface": {"Si-Al": {"shortest_A": 2.66, "within_2.78_A": {"pairs_per_nm2": 3.8, "mean_A": 2.71}}, "Si-N": {"shortest_A": 1.8, "within_2.18_A": {"pairs_per_nm2": 7.6, "mean_A": 1.87}}, "Ti-Al": {"shortest_A": 2.87, "within_3.37_A": {"pairs_per_nm2": 10.2, "mean_A": 3.08}}, "Ti-N": {"shortest_A": 2.07, "within_2.77_A": {"pairs_per_nm2": 3.8, "mean_A": 2.09}}}, "work_of_separation_J_m2": 3.41, "parted_face": "The faces keep the interface's own arrangement or number of atoms, so they aren't both perfect.", "work_of_adhesion_against_a_perfect_face_J_m2": 3.21, "work_of_parting_one_layer_within_the_wire_J_m2": 2.77, "found_by": "learned potentials' searches over translations and the number of the wire's formula units, with the lowest forms relaxed in r²SCAN. The orientation and termination were chosen, and the interface was kept sharp."}, "doubts": ["Some of these results are doubtful; see the notes after them."], "in_the_perfect_crystal": [{"form": "in place of Si", "r²SCAN": {"site_without_the_guest": {"neighbours": "5 Si at a mean 2.66 Å and 5 Ti at a mean 2.67 Å", "Voronoi_volume_A3": 13.9}, "guest_to_neighbours_A": {"Si": [2.34, 2.34, 2.54, 2.75, 2.75], "Ti": [2.48, 2.48, 2.72, 2.72, 2.75]}, "guest_Voronoi_volume_A3": 12.8, "largest_move_of_the_host_A": 0.17, "guest_Bader_charge_e": -0.91}}], "at_the_interface": [{"form": "in place of Si, 0.6 Å from the plane", "such_places_per_nm2": 1.27, "r²SCAN": {"site_without_the_guest": {"neighbours": "1 N at a mean 1.80 Å and 1 Si at a mean 2.41 Å", "Voronoi_volume_A3": 14.1}, "guest_to_neighbours_A": {"N": [1.57], "Si": [2.16]}, "guest_Voronoi_volume_A3": 11.5, "largest_move_of_the_host_A": 0.29, "guest_Bader_charge_e": -0.42, "segregation_energy_eV": -1.24}}, {"form": "off its site, 1.9 Å from the plane, with one Si site (the roomiest) left empty 3.0 Å away", "such_places_per_nm2": 1.27, "r²SCAN": {"site_without_the_guest": {"neighbours": "1 N at a mean 1.86 Å and 2 Si at a mean 2.64 Å", "Voronoi_volume_A3": 17.3}, "guest_off_that_site_A": 3.03, "guest_to_neighbours_A": {"Si": [1.95, 2.05, 2.06], "Ti": [2.27, 2.45, 2.63]}, "guest_Voronoi_volume_A3": 12.5, "largest_move_of_the_host_A": 0.43, "guest_Bader_charge_e": -2.16, "segregation_energy_eV": -1.08}}, {"form": "in place of Si, 1.8 Å from the plane", "such_places_per_nm2": 1.27, "r²SCAN": {"site_without_the_guest": {"neighbours": "1 N at a mean 1.90 Å and 3 Si at a mean 2.52 Å", "Voronoi_volume_A3": 15.6}, "guest_off_that_site_A": 1.0, "guest_to_neighbours_A": {"Si": [2.0, 2.02, 2.04], "Ti": [2.3, 2.52, 2.69]}, "guest_Voronoi_volume_A3": 13.6, "largest_move_of_the_host_A": 0.36, "guest_Bader_charge_e": -1.96, "segregation_energy_eV": -1.03}}, {"form": "off its site, 1.7 Å from the plane, with one Si site left empty 2.0 Å away", "such_places_per_nm2": 1.27, "r²SCAN": {"site_without_the_guest": {"neighbours": "5 Si at a mean 2.64 Å and 4 Ti at a mean 2.72 Å", "Voronoi_volume_A3": 15.2}, "guest_off_that_site_A": 1.97, "guest_to_neighbours_A": {"Si": [1.99, 2.04, 2.06], "Ti": [2.27, 2.32]}, "guest_Voronoi_volume_A3": 12.9, "largest_move_of_the_host_A": 0.32, "guest_Bader_charge_e": -2.01, "segregation_energy_eV": -1.01}}, {"form": "in place of Si, 3.7 Å from the plane", "such_places_per_nm2": 1.27, "r²SCAN": {"site_without_the_guest": {"neighbours": "6 Si at a mean 2.74 Å and 5 Ti at a mean 2.67 Å", "Voronoi_volume_A3": 14.2}, "guest_off_that_site_A": 1.38, "guest_to_neighbours_A": {"Si": [2.01, 2.05, 2.08], "Ti": [2.49, 2.53, 2.56, 2.59, 2.83]}, "guest_Voronoi_volume_A3": 12.2, "largest_move_of_the_host_A": 0.38, "guest_Bader_charge_e": -1.99, "segregation_energy_eV": -0.96}}, {"form": "in place of Si, 3.6 Å from the plane", "such_places_per_nm2": 1.27, "r²SCAN": {"site_without_the_guest": {"neighbours": "6 Si at a mean 2.73 Å and 5 Ti at a mean 2.64 Å", "Voronoi_volume_A3": 13.7}, "guest_off_that_site_A": 1.03, "guest_to_neighbours_A": {"Si": [2.05, 2.05, 2.22], "Ti": [2.35, 2.44, 2.49, 2.63]}, "guest_Voronoi_volume_A3": 12.4, "largest_move_of_the_host_A": 0.15, "guest_Bader_charge_e": -1.73, "segregation_energy_eV": -0.77}}, {"form": "in place of Si, 3.1 Å from the plane (the tightest site)", "such_places_per_nm2": 1.27, "r²SCAN": {"site_without_the_guest": {"neighbours": "5 Si at a mean 2.71 Å and 6 Ti at a mean 2.63 Å", "Voronoi_volume_A3": 13.5}, "guest_to_neighbours_A": {"Si": [2.22, 2.34, 2.7], "Ti": [2.46, 2.5, 2.53, 2.57, 2.58, 2.89]}, "guest_Voronoi_volume_A3": 12.3, "largest_move_of_the_host_A": 0.18, "guest_Bader_charge_e": -1.12, "segregation_energy_eV": -0.36}}], "lowest_form": {"segregation_energy_eV": {"r²SCAN": -1.24, "PBEsol": -1.2, "RPBE": -1.16}, "agreement": "The methods agree on the sign. In r²SCAN, PBEsol and RPBE the interface binds the guest. They span 0.08 eV, or 6% of the largest."}, "cohesion": {"method": "The cell is parted between its two materials by 13 Å of vacuum, with a dipole correction, and relaxed. The change in the work of separation is the guest's energy on the faces less that in its lowest form at the interface (Rice and Wang's measure), so a positive one strengthens it and a negative one embrittles it. This is ideal brittle parting, with no plasticity, and it matters only as far as the guest gathers there. r²SCAN relaxed 8 of the potential's forms on the faces. The two materials stay joined at the cell's second interface.", "lab_check": "This sort missed its lab check, of the sign of a guest's effect on adhesion. With the guest in the lowest form that counted on either face, r²SCAN (in some cases r²SCAN+rVV10) had the right sign in 12 of 13 cases where it lowers a measured adhesion, and in 6 of 11 where it raises one (3 of 11 before we found values on oxides' faces unsound, and stopped counting them). With the guest kept on the wire's face those were 9 of 13 and 9 of 11. Most of the measurements are loose, and a bare face can be far more reactive than a real one.", "doubts": ["Some of these results are doubtful; see the notes after them."], "with_the_guest_on_the_face_of_the_wire": {"form": "in place of Si, 1.5 Å beneath the outermost plane of the face of TiSi2, though open to the vacuum", "r²SCAN": {"site_without_the_guest": {"neighbours": "3 Si at a mean 2.42 Å and 4 Ti at a mean 2.76 Å"}, "guest_off_that_site_A": 0.61, "guest_to_neighbours_A": {"Si": [2.03, 2.05, 2.14], "Ti": [2.39, 2.46, 2.46, 2.9]}, "largest_move_of_the_host_A": 0.22, "guest_Bader_charge_e": -1.76, "change_in_work_function_eV": -0.03, "segregation_energy_eV": -1.5}, "change_in_work_of_separation_eV_per_guest": {"r²SCAN": -0.27, "PBEsol": -0.27, "RPBE": -0.24}}, "with_the_guest_on_the_face_of_the_other_material": {"form": "0.4 Å beyond the outermost plane of the face of AlN, with one Si site left empty on the other face", "r²SCAN": {"site_without_the_guest": {"neighbours": "3 Si at a mean 2.42 Å and 4 Ti at a mean 2.76 Å"}, "guest_to_neighbours_A": {"N": [1.48, 1.55, 1.56]}, "largest_move_of_the_host_A": 0.83, "guest_Bader_charge_e": 2.14, "change_in_work_function_eV": 0.28}}, "notes_on_the_results": {"doubts": ["In r²SCAN, PBEsol and RPBE, on the faces, the cell without the guest is magnetic, and the guest can change its moments.", "The clean TiSi2 parts more easily within itself, so this isn't where the joint would break, and its own atoms may also gain by staying on the other face.", "So its faces are metastable, and the value of a guest that disturbs them is unsure by up to about 0.4 eV."]}}, "structure": {"about": "The lowest form at the interface, relaxed in r²SCAN, in Å, from the guest outwards. The interface is normal to z.", "cell": [[9.515, 0.0, 0.0], [4.715, 8.265, 0.0], [0.858, 1.584, 25.104]], "atoms": "B 0.00 0.00 0.00; N 0.06 -0.52 1.48; Si 1.16 1.79 -0.35; Ti -0.30 -0.61 -2.24; Ti -1.49 1.85 -0.46; Al 0.03 1.32 2.03; Ti 2.31 -0.58 -0.50; Ti -2.82 -0.54 -0.45; Al -1.51 -1.49 2.01; Al 1.61 -1.50 2.02; N 1.62 2.22 1.43; N -1.54 2.25 1.55; Si -0.34 2.20 -2.60; Si 2.19 0.90 -2.49; Si -1.77 -2.95 -0.45; N 3.15 -0.56 1.43; N -3.09 -0.57 1.58; Si 1.64 -3.11 -0.48; Si -2.63 0.84 -2.55; Si 2.12 -1.91 -2.57; N -1.50 -3.32 1.35; Al -3.11 1.27 1.98; Al 3.21 1.27 1.92; N 1.62 -3.33 1.38; N 0.05 1.29 3.92; Si -0.29 -3.45 -2.31; Si -2.71 -1.89 -2.63; N -1.52 -1.49 3.90; N 1.62 -1.48 3.90; Al 0.04 -0.55 4.45; Ti 1.97 3.61 -2.35; Al -1.54 4.06 1.92; Al 1.61 4.05 1.92; Si -1.48 0.09 -4.59; Si 0.89 -1.24 -4.60; Ti 0.89 1.49 -4.65; Si -4.20 -2.77 -0.49; N -3.15 1.29 3.89; Al -1.56 2.24 4.39; N 3.21 1.30 3.85; Al 1.63 2.23 4.42; Al -4.73 -1.43 1.94; N 4.80 2.15 1.29; Al -3.13 -0.56 4.42; Al 3.22 -0.55 4.41; Si 4.32 2.30 -2.50; Ti -1.47 -2.66 -4.62; Ti -5.03 -0.56 -2.41; Si 3.22 0.07 -4.61; Si 5.39 1.68 -0.47; Si -1.52 2.87 -4.67; Al -1.52 -3.31 4.45; Al 1.64 -3.32 4.42; N 1.61 4.07 3.83; N -1.55 4.09 3.84; N -4.67 -3.26 1.28; Si -3.88 -1.24 -4.63; Si 0.84 -4.04 -4.62; N -4.72 -1.48 3.86; N 0.04 -0.55 6.34; Si 3.23 2.94 -4.63; Al 4.77 3.97 1.89; Si -5.15 -3.51 -2.48; Si 0.82 0.07 -6.77; N -1.56 2.23 6.30; Al 4.79 2.21 4.43; N 1.63 2.24 6.31; Al 0.03 1.31 6.82; Si -1.48 -1.26 -6.76; N -3.12 -0.56 6.36; Ti -1.53 1.47 -6.78; N 3.23 -0.55 6.31; Al 1.64 -1.47 6.84; Al -4.69 -3.28 4.45; Si -3.89 -4.04 -4.60; Al -1.53 -1.46 6.95; N 4.77 4.03 3.81; Ti 0.87 -2.64 -6.77; N 1.64 -3.32 6.32; N -1.53 -3.30 6.38; Si 0.87 2.88 -6.76; Ti 5.59 1.51 -4.63; Si 3.27 -1.25 -6.76; Ti 3.23 1.48 -6.74; Al -3.13 1.30 6.87; Al 3.21 1.29 6.84; Si -3.93 0.10 -6.76; Ti 6.71 3.48 -2.45; Si -1.53 -4.03 -6.77; Al -1.57 4.04 6.90; Al 1.61 4.04 6.97; Ti -6.25 -2.68 -4.64; Ti -3.90 -2.64 -6.76; N 4.80 2.22 6.32; Al -4.71 -1.46 6.95; N -4.68 -3.29 6.37; N 0.03 1.30 8.69; Si -0.29 0.78 -8.94; N 1.64 -1.48 8.71; Si -0.37 -1.95 -8.94; N -1.53 -1.45 8.91; Ti 2.05 -0.59 -8.92; Si 5.63 2.89 -6.76; Ti -2.72 -0.57 -8.89; Si 2.00 2.12 -8.86; Al 4.78 4.04 6.93; Al 0.13 -0.48 9.34; N 3.22 1.29 8.71; N -3.13 1.31 8.78; Si -2.76 2.17 -8.91; Ti -0.35 3.54 -8.89; Al -1.53 2.20 9.32; Al 1.62 2.10 9.34; Si 2.10 -3.30 -8.93; N -1.57 4.04 8.80; Si -2.67 -3.30 -8.86; Al 3.13 -0.50 9.36; N 1.60 4.02 8.93; Al -3.13 -0.49 9.45; Si 4.46 0.82 -8.90; Al 1.66 -3.27 9.37; Si -6.31 -4.04 -6.79; Al -1.50 -3.30 9.50; N -4.72 -1.45 8.92; Si -5.12 -1.97 -8.90; Ti 4.40 3.56 -8.90; Al 4.77 2.18 9.36; N 4.78 4.04 8.84; Al -4.74 -3.31 9.47; Ti -0.33 -0.58 -11.17; Si -0.38 2.15 -11.02; Si 2.08 0.82 -11.06; Si -2.67 0.82 -11.05; Si 1.99 -1.97 -11.12; Si -2.73 -1.97 -11.01; Si -0.26 -3.31 -11.06; Si 1.68 0.36 11.54; Ti 4.42 -0.57 -11.06; Si -0.86 1.73 11.83; Ti -0.70 -1.07 11.96; Si 4.35 2.16 -11.03; Ti -2.69 -4.72 -10.92; Si 1.65 -2.52 11.82; Ti 2.05 -4.72 -11.07; Si -3.04 0.19 11.94; Ti 1.69 3.13 11.95; Si -5.07 -3.32 -11.02; Si 4.15 1.76 11.83; Si -2.97 -2.45 12.08; Si -0.54 4.55 11.94; Ti -5.37 -1.08 11.91; Si 3.97 4.52 11.97; Ti 6.44 3.10 11.97"}, "notes_on_the_results": {"doubts": ["The clean interface is only metastable. "]}, "run_times": ["relaxations with the learned potential PET-MAD, which propose the guest's sites, 3 runs (96 to 153 atoms): 66 to 503 s each on 16 vCPUs (AMD EPYC, Intel Xeon).", "r²SCAN relaxation, 12 runs (96 to 153 atoms): 71 to 1,195 s each on 8 vCPUs (AMD EPYC, Intel Xeon).", "r²SCAN single point, with a search for lower electronic states, in the DFT code, 2 runs (96 atoms): 285 to 318 s each on 8 vCPUs (AMD EPYC).", "PBEsol stresses of the perfect crystal, for its lattice, in the DFT code (6 atoms): 76 s on 16 vCPUs (AMD EPYC).", "PBEsol single point, with a search for lower electronic states, in the DFT code, 2 runs (96 atoms): 182 to 282 s each on 8 vCPUs (AMD EPYC).", "RPBE stresses of the perfect crystal, for its lattice, in the DFT code (6 atoms): 59 s on 16 vCPUs (AMD EPYC).", "RPBE single point, with a search for lower electronic states, in the DFT code, 2 runs (96 atoms): 148 to 238 s each on 8 vCPUs (AMD EPYC, Intel Xeon).", "r²SCAN single point, with a search for lower electronic states, in the DFT code, 8 runs (153 atoms): 517 to 1,884 s each on 16 vCPUs (AMD EPYC, Intel Xeon).", "PBEsol single point, with a search for lower electronic states, in the DFT code, 3 runs (153 atoms): 25 to 84 s each on one H100.", "PBEsol single point, with a search for lower electronic states, in the DFT code, 2 runs (153 atoms): 21 to 70 s each on one H200.", "RPBE single point, with a search for lower electronic states, in the DFT code, 3 runs (153 atoms): 28 to 62 s each on one H100.", "RPBE single point, with a search for lower electronic states, in the DFT code, 2 runs (153 atoms): 19 to 52 s each on one H200.", "r²SCAN relaxation (153 atoms): 28 s on one H200.", "r²SCAN relaxation, 14 runs (153 atoms): 28 to 82 s each on one H100.", "r²SCAN single point, with a search for lower electronic states, in the DFT code (153 atoms): 115 s on one H200.", "r²SCAN single point, with a search for lower electronic states, in the DFT code, 2 runs (153 atoms): 67 to 125 s each on one H100."]}